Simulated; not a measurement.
{"formula": "Ni3S2", "space_group": "Cmcm", "property": "magnetic moments under pressure", "method": {"name": "r²SCAN, from cells of slightly less and more volume with the shape and atoms relaxed, at 0 K", "program": "dft", "known_error": "In our tests of r²SCAN on three strongly magnetic metals, the net moment's fall with pressure was within 12% of the measured one in two of them, but three times too small in YFe₂, and in 29 crystals whose d ln m/d ln V was 1 or more, another meta-GGA found no magnetic order in half, and typically differed by a factor of two in the rest."}, "caution": "Some of these results are doubtful; see the notes after them.", "structure": {"cell": {"a": 3.219, "b": 11.11, "c": 6.795}, "sites": [["Ni", "4c", 0, 0.4643, 0.25], ["Ni", "8f", 0, 0.3337, 0.5684], ["S", "4a", 0, 0, 0], ["S", "4c", 0, 0.2593, 0.25]], "relaxed_in": "r²SCAN", "starting_structure": "a calculated one from the Open Quantum Materials Database"}, "values": {"log_moment_slope_with_log_volume": null, "hydrostatic_bulk_modulus_GPa": 136}, "ground_state": {"method": "r²SCAN", "program": "dft", "energy_above_hull_meV_per_atom": 137, "magnetic_order": "antiferromagnetic"}, "notes_on_the_results": {"notes": ["With 2% less and more volume (steps of 0.02 in ln V), and the shape and atoms relaxed, in the same magnetic order, the pressure changes by +2.96 and −2.49 GPa, which is a bulk modulus of 136 GPa. Each 1% of volume changes a by 0.36%, b by 0.36% and c by 0.28%.", "The integral of the spin density's size, which is 0.23 μB per atom, changes by −14.15% when squeezed and by +24.95% when stretched. Those make no single slope, as where the spin state changes. The squeezed side alone gives a d ln m/d ln V of 7.07 and the stretched side 12.48, and neither counts as a result.", "The remaining notes are on the crystal's structure and ground state.", "The crystal lies 137 meV per atom above another structure of this formula, a measured one (COD 9000564) in space group R32.", "Only some starts reach its moments, and DFT often gives such a metal moments that the real one lacks, so this one's may not be real."]}, "run_times": {"this_property": ["r²SCAN relaxation in a fixed cell, 7 runs (20 atoms, 392 k-points, spin-polarised): from 53 s to 2.3 min (both of those: 3 steps) on 16 vCPUs, summing to 9.3 min."]}}